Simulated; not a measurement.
{"formula": "HfPtSn", "space_group": "F-43m", "property": "relaxed structure and ground state", "method": {"name": "MS2", "program": "VASP 6.6.1", "in_general": "The crystal is relaxed with density functional theory in VASP, a plane-wave PAW code, using MS2, a meta-GGA functional, with spin. DFT starts from a learned potential's guess (PET-MAD or PET-OMat) where that lies near the starting structure, and from the starting structure too where the guess goes far. A few collinear magnetic orders are tried wherever a moment survives, and the relaxation keeps the starting symmetry unless such an order lowers it. All this is at 0 K, for perfectly ordered crystals, without zero-point energy, spin–orbit coupling, a Hubbard U or long-range dispersion forces. VASP gives the energies, forces and stresses, and our own optimiser moves the atoms and the cell, with the stress corrected for the finite cutoff. In our tests, runs on one structure settled in states up to 0.17 eV per atom apart, and volumes were up to 8% too small."}, "values": {"volume_Å3_per_atom": 20.84, "density_g_per_cm3": 13.07, "formation_energy_eV_per_atom": -1.015, "band_gap_eV": 0.93, "least_direct_gap_eV": 1.9, "magnetic_order": "none"}, "structure": {"cell": {"a": 6.3}, "sites": [["Hf", "4a", 0, 0, 0], ["Pt", "4c", 0.25, 0.25, 0.25], ["Sn", "4b", 0.5, 0.5, 0.5]], "relaxed_in": "MS2", "starting_structure": "a calculated one from the Open Quantum Materials Database", "before_relaxation": {"space_group": "F-43m", "cell": {"a": 6.37}, "sites": [["Hf", "4a", 0, 0, 0], ["Pt", "4c", 0.25, 0.25, 0.25], ["Sn", "4b", 0.5, 0.5, 0.5]]}}, "notes_on_the_results": {"notes": ["Relaxed HfPtSn: space group F-43m, 3 atoms in the primitive cell, 20.84 Å³ per atom, 13.07 g/cm³", "Neighbours: Hf has 4 Pt at 2.73 Å and 6 Sn at 3.15 Å. Pt has 4 Sn at 2.73 Å and 4 Hf at 2.73 Å. Sn has 4 Pt at 2.73 Å and 6 Hf at 3.15 Å.", "Formation energy: −1.015 eV per atom, from hcp Hf (space group P6_3/mmc), fcc Pt (space group Fm-3m) and white Sn (space group I4_1/amd; MS2 puts this form 43 meV per atom lower than grey Sn).", "Magnetism: no moments survive from a start with parallel spins.", "Band gap (MS2): 0.93 eV, indirect, from Γ to X. The least direct gap is 1.90 eV, at X."]}, "run_times": {"this_calculation": ["The learned potential PET-MAD, first guess at the structure, which DFT may not use (3 atoms): 14 s on 4 vCPUs (AMD EPYC).", "VASP, MS2 single point, 2 runs (3 atoms): 35 s (7×7×7 k-mesh) and 61 s (4×4×4 k-mesh, spin-polarised, light settings) on 4 vCPUs (AMD EPYC).", "The learned potential PET-OMat, finite-difference Hessian to precondition DFT's relaxation (3 atoms): 10 s on 4 vCPUs (AMD EPYC).", "VASP, MS2 relaxation (3 atoms, 5×5×5 k-mesh, 3 steps): 98 s on 4 vCPUs (AMD EPYC).", "VASP, MS2 single point with band energies (3 atoms, 7×7×7 k-mesh, bands at 118 k-points): 3.7 min on 4 vCPUs (Intel Xeon).", "Together these used 29 vCPU-minutes."]}}